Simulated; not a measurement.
{"formula": "CaInF5", "space_group": "C2/c", "property": "point defect", "of": {"defect": "interstitial H"}, "method": {"name": "DD-RSH-CAM supercell at one k-point, with the atoms held where r²SCAN left them after a search in PBEsol, and corrected for its size", "program": "VASP 6.6.1, with our DFT code for the band gap and the permittivities, and pydefect 0.10.1 for the correction"}, "notes": ["Charges from +1 to −1 were calculated, in a supercell of 70 atoms whose images lie 10.4 Å apart. There, at one mean-value k-point, away from Γ, VASP relaxed eleven defect structures with PBEsol, and then, with r²SCAN, the best at each charge that the defect held. A relaxation stops, often at its first step in the second functional, once it is predicted to gain under 4 meV more in the first or 8 meV in the second, and that gain is counted. One that runs out of steps may have up to 50 meV left. The size correction (after Kumagai and Oba) uses a static permittivity of 4.7 to 9.2 by axis.", "VASP then ran DD-RSH-CAM on four of the defect's structures and on the perfect cell, with the atoms held. Those are the states that were stable in r²SCAN or might become so, and the hybrid hasn't tested any other charge. The valence-band top is the perfect cell's highest level, moved by r²SCAN's step from its k-point to the true top, and the gap of 11.7 eV is DD-RSH-CAM's by our DFT code. DD-RSH-CAM's share of exact exchange falls from 100% at short range to 49% at long range, which is the inverse of the crystal's electronic permittivity, and is half way between at 0.3 Å.", "Only its likeliest places were calculated, so a lower one may have been missed. Only the nearest neighbours are listed, so longer bonds may be left out.", "In our tests on seven alkali halides, DD-RSH-CAM's gap was within 0.45 eV of the measured one in five, and 0.8 and 1.3 eV too wide in the two fluorides. So this gap may be too wide, and levels may lie nearer one edge or both than is given.", "The remaining notes are on the crystal's structure and ground state.", "The gap of a halide in r²SCAN is typically 25 to 35% too narrow, by our tests."], "caution": "Some of these results are doubtful; see the notes after them.", "values": {"host_band_gap_eV": 11.71, "stable_charges": [1, -1], "transition_levels": [{"charges": "+1/-1", "above_valence_band_eV": 8.75, "below_conduction_band_eV": 2.96}]}, "structure": {"cell": {"a": 9.325, "b": 6.735, "c": 7.945, "beta": 115.2}, "sites": [["Ca", "4e", 0, 0.4613, 0.25], ["In", "4a", 0, 0, 0], ["F", "4e", 0, 0.1044, 0.25], ["F", "8f", 0.0122, 0.3052, 0.9661], ["F", "8f", 0.2397, 0.025, 0.6255]], "relaxed_in": "r²SCAN", "starting_structure": "a calculated one, made by putting other elements into a structure from the Materials Project or the Crystallography Open Database and relaxing it with the learned potential PET-OMat"}, "ground_state": {"method": "r²SCAN", "program": "our DFT code", "energy_above_hull_meV_per_atom": 32, "magnetic_order": "none"}, "notes_on_the_results": {"notes": ["As the Fermi level rises through the gap, the defect's charge goes from +1 to −1. (+1/−1) lies 8.75 eV above the valence-band top and 2.96 eV below the conduction-band bottom. It takes more than one electron at once (negative U), and there the charge 0 lies 0.67 eV higher.", "Counting from the valence-band top, the study from r²SCAN's energies, in HSE06's gap of 7.4 eV, has (+1/0) at 5.08 eV; (0/−1) unsettled at 6.00 eV. That puts (+1/0) 2.29 eV below HSE06's conduction-band bottom. That study's energy at a charge of 0 isn't plain r²SCAN's, whose self-interaction tends to spread a carrier. The trapped electron's energy is taken from its orbital, as calculated in the same structure without that carrier.", "At a charge of +1, it has 2 F at 1.14 to 1.18 Å, and 2 F atoms have moved 0.8 Å towards it. At a charge of −1, it has 2 In at 1.88 Å, and one F atom has moved 1.0 Å away from it.", "At a charge of +1, DD-RSH-CAM leaves a force of 0.9 eV/Å, net of any in the perfect cell, on an atom, so that state might gain up to some tenths of an eV by relaxing. With self-interaction taken out, the study in r²SCAN traps an electron 2.29 eV from the conduction-band bottom, at a charge of 0. Methods can differ by half an eV or more on such a carrier, even on one structure.", "Another form of this crystal is 1 meV per atom lower, so this one may be unstable to a distortion that this supercell can't hold."], "on_the_method": {"known_error": "This sort of defect wasn't checked systematically, but donors' levels deeper than 0.1 eV were 0.4 eV from measured ones on average, and anion vacancies' 0.2 eV."}}, "run_times": {"this_property": ["Our DFT code, r²SCAN DFPT permittivity and Born charges with their ground state (14 atoms, 48 k-points, further k-points of its own for the field's response): 9 s on 16 vCPUs (AMD EPYC).", "Our DFT code, RPA@r²SCAN dielectric matrix at one q-point with its ground state (14 atoms, 3 k-points, 942 empty bands, 150 eV screening cutoff): 13 s on 16 vCPUs (Intel Xeon).", "Our DFT code, DD-RSH-CAM single point (14 atoms, 30 k-points): 66 s on 16 vCPUs (Intel Xeon).", "Our DFT code, DD-RSH-CAM's screened stand-in single point with band energies (14 atoms, 30 k-points, bands at 2 k-points): 1.9 min on 16 vCPUs (Intel Xeon).", "Our DFT code, r²SCAN single point (14 atoms, 48 k-points): 11 s on 4 vCPUs (Intel Xeon).", "Our DFT code, HSE06 single point with band energies (14 atoms, 30 k-points, bands at 2 k-points): 34 s on 16 vCPUs (AMD EPYC).", "Our DFT code, r²SCAN single point with band energies (14 atoms, 98 k-points, bands at 4 k-points): 17 s on 4 vCPUs (Intel Xeon).", "Our DFT code, r²SCAN DFPT Γ-point phonons, permittivity and Born charges with their ground state (14 atoms, 48 k-points, further k-points of its own for the field's response): 26 s on 16 vCPUs (AMD EPYC).", "pydefect, finite-size charge corrections, 20 runs: 2 to 4 s each on 4 vCPUs (Intel Xeon), summing to 44 s.", "Its runs, timed or not, include those on the perfect crystal, and the semilocal search for the defect's structures."]}}